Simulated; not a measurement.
{"material": "amorphous SiO₂/largely crystalline HfO₂ with an oxide layer of Eu", "family": "dipole layers between amorphous silica and largely crystalline hafnia", "design": {"dopant": "Eu", "codopant": null, "share": 50}, "added_cations_1e14_per_cm2": {"Eu": 7.26}, "method": "Learned potentials made this structure. NEP89 quenched the two films, and PET-MAD relaxed them, and then, with every mass set to 25 u, melted the middle of the stack at 5000 K, held it at 3200 K for 4.5 ps, cooled it to 1400 K in 9 ps and then to 100 K, and relaxed it. r²SCAN in VASP at 420 eV (PAW, Γ point, dipole correction) then relaxed it for up to 12 steps, towards 0.12 eV/Å. Atoms tagged 0 stayed where the potentials put them, and those tagged 2 moved as one body. A threshold shift is the vacuum step of a blank, which is the same stack with a layer of HfO₂, less this stack's. The learned potential is poor for open 4f shells, so it melted Y in place of Eu, and only the DFT relaxation tells the two apart. There Eu is trivalent, with its 4f electrons held in the core, so their levels are left out of the gap. Our DFT code has no PAW file of Eu, Gd or Yb with 4f in the core, so VASP calculated these cells. The undoped ones are our DFT code's.", "check_against_measurements": "This method missed its check: for six elements, differences between mean shifts were 0.32 V off, where 0.25 was allowed and predicting no change gives 0.44. That supports a large change's direction, and not its size. The other quantities are unchecked. No measured shift was compared for Eu.", "limits": "There is no silicon channel, gate metal or fixed charge, and the layer was put at the interface by hand. The potentials have no explicit long-range electrostatics. PET-MAD's energies favour large dipoles more than r²SCAN's do, so it probably exaggerates differences between layers. The slab's free faces can set its gap. The melt's height is fixed by an assumed volume for each oxide, which the added thickness mostly repeats.", "note": "This is one small glass. Its step scatters from glass to glass by 0.6 to 1.2 V, depending on the layer, so only the mean of many is a prediction. A state's shares are of its weight inside VASP's PAW spheres, and another division would give other shares.", "zero_of_the_shifts": "The blank only adds HfO₂ to HfO₂, which should shift nothing, yet its vacuum step lies 0.26 ± 0.05 V from that of the stack with no layer, for an unknown cause. So the zero of these shifts is unsure by about that much, and those from the blank were mostly more negative than the measured ones.", "threshold_shift_of_all_cells_V": {"mean": -0.406, "standard_error": 0.071, "cells": 128, "mean_from_the_stack_with_no_layer": -0.141}, "r2SCAN": {"vacuum_step_hafnia_less_silica_eV": -0.2, "slab_gap_eV": 3.836, "highest_filled_state_shares": {"Si": 0.0, "O": 0.91, "Hf": 0.08, "Eu": 0.01}, "lowest_empty_state_shares": {"Si": 0.07, "O": 0.31, "Hf": 0.08, "Eu": 0.54}, "threshold_shift_V": -1.494, "largest_force_left_eV_per_angstrom": 0.085, "dopants": {"Eu": {"effective_coordination_number": 5.17, "oxygen_bond_angstrom": 2.313, "share_of_its_oxygens_on_Si": 0.44, "share_of_its_oxygens_on_Hf": 0.68}}, "Si_O_Si_bridges": 39, "oxygens_on_one_Si": 18, "O_O_bonds": 0}, "structure_from_the_learned_potentials": {"cell_angstrom": [10.5, 10.5, 29.0], "elements": "Si O O O O O Si O O O O O Si Si O Si O O O Si O O O Si O Si Si Si O O Si Si O Si Si Si O O O Si Si O Si O O Si O O O O O Si O Si O O O O Si O Si O Si O O O O O O O O O O O O O O O Hf Hf O O O O O Hf Hf Hf Hf O O O O O O O Hf O Hf Hf O Hf O Hf Hf O O O O O Hf O O O O O O Hf O O O Hf O O Hf Hf O Hf O O Hf O Hf Hf O Hf O O O O O O Hf Hf Eu Eu Eu O Eu Eu O Eu O Eu O O O O O Eu O O O O", "tags": "11011111001111111000010010000111011000100000100000101010101000101110011111122212122121211121221121222221222111211212211212111112221221221112221111111111111111111111", "positions_angstrom": [[9.877, 0.678, 11.129], [2.355, 5.493, 10.238], [5.498, 1.942, 7.632], [8.347, 6.601, 11.585], [10.16, 9.706, 10.591], [3.677, 7.794, 10.008], [2.622, 6.768, 9.287], [4.145, 0.346, 14.637], [8.62, 5.064, 6.532], [3.021, 6.167, 7.838], [4.847, 8.154, 14.948], [8.317, 1.143, 11.134], [5.055, 8.566, 10.555], [7.519, 2.459, 11.644], [7.713, 2.56, 13.211], [0.142, 9.903, 13.682], [1.077, 6.329, 12.382], [2.45, 4.68, 5.629], [6.457, 4.384, 7.861], [3.416, 8.642, 6.093], [3.221, 0.674, 7.272], [8.169, 5.857, 9.098], [1.993, 8.897, 6.889], [6.089, 3.212, 6.81], [3.889, 1.68, 12.499], [8.752, 9.887, 7.154], [2.376, 6.126, 6.323], [6.188, 8.374, 7.644], [5.011, 3.895, 5.806], [4.616, 10.119, 11.079], [1.152, 5.114, 11.264], [4.63, 1.295, 11.107], [9.232, 0.253, 5.854], [8.595, 5.339, 10.571], [4.093, 1.913, 14.125], [0.744, 7.982, 7.416], [3.233, 3.182, 7.624], [9.786, 8.64, 7.326], [1.169, 7.574, 9.001], [7.53, 5.58, 7.648], [8.826, 3.444, 6.433], [0.48, 1.343, 7.472], [0.002, 1.269, 5.912], [3.533, 9.895, 5.063], [10.245, 5.349, 10.415], [3.462, 3.5, 6.025], [7.404, 2.807, 5.962], [4.726, 8.61, 7.026], [8.807, 0.345, 8.473], [3.287, 2.171, 5.118], [1.667, 9.367, 13.505], [3.953, 1.818, 8.174], [9.598, 5.4, 16.729], [2.821, 0.724, 5.666], [3.812, 1.663, 9.756], [9.991, 2.781, 5.505], [9.61, 8.679, 13.206], [9.069, 2.975, 7.975], [8.31, 5.438, 15.689], [6.768, 6.92, 7.226], [9.789, 1.638, 8.532], [0.836, 6.633, 6.485], [3.088, 4.02, 15.777], [7.237, 9.408, 6.98], [6.012, 2.103, 11.095], [10.454, 1.758, 10.008], [10.392, 0.717, 12.695], [3.229, 7.18, 5.412], [1.272, 0.677, 5.151], [7.985, 3.899, 10.964], [10.288, 10.404, 15.222], [6.063, 8.576, 9.278], [3.655, 5.196, 20.086], [8.678, 1.492, 20.177], [0.52, 8.117, 16.496], [10.014, 5.354, 23.888], [1.957, 5.36, 23.927], [7.525, 3.611, 22.119], [5.727, 3.434, 16.728], [0.809, 0.104, 23.508], [3.848, 0.066, 17.536], [10.051, 3.603, 21.931], [1.958, 8.853, 23.928], [7.704, 9.296, 15.145], [4.758, 5.366, 23.869], [3.941, 0.09, 19.529], [3.389, 8.858, 22.393], [10.395, 3.405, 17.103], [5.131, 6.658, 16.353], [5.723, 5.269, 17.761], [4.76, 1.865, 23.871], [3.63, 8.708, 20.225], [10.051, 7.105, 21.931], [4.8, 7.11, 21.911], [1.063, 4.612, 18.37], [8.895, 2.262, 17.491], [8.642, 5.361, 22.415], [7.587, 9.971, 17.627], [8.641, 1.861, 22.415], [0.809, 7.106, 23.51], [7.527, 7.113, 22.12], [6.05, 0.114, 23.503], [4.759, 8.863, 23.867], [9.181, 9.106, 16.638], [0.81, 3.605, 23.51], [2.271, 0.106, 22.11], [4.799, 3.609, 21.915], [7.508, 4.026, 15.851], [0.85, 7.141, 19.142], [8.671, 8.804, 20.314], [6.051, 3.612, 23.502], [4.337, 5.014, 15.426], [5.439, 8.196, 17.694], [7.199, 5.363, 23.932], [1.704, 4.896, 15.787], [2.273, 3.609, 22.113], [10.014, 8.862, 23.887], [1.233, 6.462, 17.347], [6.525, 1.519, 16.627], [1.961, 1.855, 23.927], [1.853, 10.358, 19.224], [6.051, 7.113, 23.5], [8.469, 5.399, 20.246], [3.23, 6.779, 17.498], [9.537, 7.017, 19.809], [4.143, 6.992, 19.391], [1.445, 2.151, 17.416], [3.39, 1.858, 22.396], [7.202, 1.865, 23.937], [7.523, 0.115, 22.121], [2.344, 3.194, 19.068], [7.199, 8.864, 23.933], [3.389, 5.36, 22.395], [7.45, 1.331, 18.61], [2.27, 7.108, 22.108], [8.641, 8.864, 22.414], [6.101, 6.915, 19.757], [3.568, 1.951, 20.162], [0.854, 2.29, 19.952], [4.798, 0.111, 21.914], [10.019, 1.855, 23.884], [10.049, 0.102, 21.928], [6.969, 8.62, 19.072], [0.053, 0.542, 19.897], [3.787, 9.13, 13.327], [6.272, 4.659, 20.001], [5.613, 9.978, 16.258], [8.572, 7.645, 18.068], [10.259, 7.755, 11.28], [1.642, 10.465, 17.052], [6.027, 10.423, 19.45], [7.63, 7.639, 13.618], [1.126, 3.78, 12.105], [0.395, 4.628, 13.939], [5.331, 2.677, 14.761], [8.962, 5.778, 14.226], [3.63, 3.415, 17.216], [2.81, 2.833, 14.665], [6.23, 2.914, 18.741], [8.244, 1.903, 15.114], [10.108, 3.05, 15.169], [7.122, 6.591, 15.664], [5.516, 8.024, 12.007], [10.097, 10.324, 18.01]]}, "structure_after_r2SCAN": {"cell_angstrom": [10.5, 10.5, 29.0], "elements": "Si O O O O O Si O O O O O Si Si O Si O O O Si O O O Si O Si Si Si O O Si Si O Si Si Si O O O Si Si O Si O O Si O O O O O Si O Si O O O O Si O Si O Si O O O O O O O O O O O O O O O Hf Hf O O O O O Hf Hf Hf Hf O O O O O O O Hf O Hf Hf O Hf O Hf Hf O O O O O Hf O O O O O O Hf O O O Hf O O Hf Hf O Hf O O Hf O Hf Hf O Hf O O O O O O Hf Hf Eu Eu Eu O Eu Eu O Eu O Eu O O O O O Eu O O O O", "tags": "11011111001111111000010010000111011000100000100000101010101000101110011111122212122121211121221121222221222111211212211212111112221221221112221111111111111111111111", "positions_angstrom": [[9.732, 0.592, 11.081], [2.311, 5.413, 10.188], [5.498, 1.942, 7.632], [8.228, 6.437, 11.555], [10.087, 9.637, 10.551], [3.599, 7.746, 10.025], [2.567, 6.716, 9.285], [3.609, -0.035, 14.452], [8.62, 5.064, 6.532], [3.021, 6.167, 7.838], [4.514, 7.763, 14.774], [8.168, 1.056, 11.037], [4.998, 8.505, 10.522], [7.406, 2.376, 11.601], [7.693, 2.519, 13.149], [-0.244, 9.734, 13.592], [1.135, 6.203, 12.382], [2.45, 4.68, 5.629], [6.457, 4.384, 7.861], [3.416, 8.642, 6.093], [3.221, 0.674, 7.272], [8.213, 5.816, 9.073], [1.993, 8.897, 6.889], [6.089, 3.212, 6.81], [3.604, 1.516, 12.401], [8.752, 9.887, 7.154], [2.376, 6.126, 6.323], [6.188, 8.374, 7.644], [5.011, 3.895, 5.806], [4.548, 10.026, 11.032], [1.162, 4.998, 11.267], [4.496, 1.189, 11.106], [9.232, 0.253, 5.854], [8.548, 5.214, 10.541], [3.684, 1.565, 14.033], [0.744, 7.982, 7.416], [3.233, 3.182, 7.624], [9.786, 8.64, 7.326], [1.139, 7.538, 8.989], [7.53, 5.58, 7.648], [8.826, 3.444, 6.433], [0.48, 1.343, 7.472], [0.002, 1.269, 5.912], [3.533, 9.895, 5.063], [10.2, 5.214, 10.484], [3.462, 3.5, 6.025], [7.404, 2.807, 5.962], [4.726, 8.61, 7.026], [8.807, 0.345, 8.473], [3.287, 2.171, 5.118], [1.187, 9.036, 13.252], [3.953, 1.818, 8.174], [9.274, 5.052, 16.633], [2.821, 0.724, 5.666], [3.76, 1.606, 9.73], [9.991, 2.781, 5.505], [9.15, 8.617, 13.089], [9.069, 2.975, 7.975], [7.99, 5.101, 15.576], [6.768, 6.92, 7.226], [9.789, 1.638, 8.532], [0.836, 6.633, 6.485], [2.759, 3.712, 15.681], [7.237, 9.408, 6.98], [5.862, 2.018, 11.193], [10.376, 1.716, 10.038], [10.12, 0.626, 12.693], [3.229, 7.18, 5.412], [1.272, 0.677, 5.151], [7.875, 3.775, 10.839], [9.942, 10.166, 15.141], [6.03, 8.531, 9.269], [3.264, 4.808, 19.909], [8.311, 1.118, 20.055], [0.169, 7.784, 16.314], [9.611, 4.957, 23.719], [1.554, 4.963, 23.758], [7.122, 3.215, 21.95], [5.42, 3.074, 16.604], [0.406, -0.292, 23.339], [3.529, -0.245, 17.436], [9.648, 3.207, 21.762], [1.555, 8.457, 23.758], [7.389, 9.038, 15.083], [4.355, 4.969, 23.7], [3.575, -0.265, 19.424], [2.986, 8.462, 22.224], [10.052, 3.067, 17.116], [4.813, 6.291, 16.223], [5.388, 4.923, 17.601], [4.357, 1.468, 23.702], [3.246, 8.339, 20.065], [9.648, 6.709, 21.762], [4.397, 6.714, 21.742], [0.757, 4.324, 18.26], [8.558, 1.901, 17.438], [8.239, 4.965, 22.246], [7.273, 9.633, 17.546], [8.238, 1.465, 22.246], [0.406, 6.71, 23.341], [7.124, 6.717, 21.951], [5.647, -0.283, 23.334], [4.356, 8.466, 23.698], [8.848, 8.759, 16.571], [0.407, 3.209, 23.341], [1.868, -0.291, 21.94], [4.396, 3.212, 21.745], [7.181, 3.69, 15.754], [0.469, 6.826, 18.969], [8.259, 8.385, 20.168], [5.648, 3.216, 23.333], [4.036, 4.649, 15.271], [5.106, 7.834, 17.517], [6.796, 4.967, 23.763], [1.405, 4.627, 15.666], [1.87, 3.212, 21.943], [9.611, 8.465, 23.718], [0.888, 6.144, 17.191], [6.245, 1.186, 16.529], [1.558, 1.458, 23.758], [1.514, 10.056, 19.105], [5.648, 6.717, 23.33], [8.11, 5.029, 20.088], [2.886, 6.442, 17.358], [9.169, 6.64, 19.652], [3.762, 6.633, 19.248], [1.15, 1.876, 17.277], [2.987, 1.462, 22.226], [6.798, 1.468, 23.768], [7.12, -0.282, 21.952], [2.043, 2.922, 18.96], [6.796, 8.468, 23.764], [2.986, 4.964, 22.226], [7.08, 0.968, 18.503], [1.867, 6.712, 21.939], [8.238, 8.468, 22.244], [5.702, 6.584, 19.604], [3.179, 1.594, 20.023], [0.459, 2.003, 19.705], [4.395, -0.285, 21.745], [9.616, 1.459, 23.714], [9.646, -0.295, 21.759], [6.598, 8.26, 18.916], [-0.285, 0.233, 19.751], [3.36, 8.648, 13.172], [5.879, 4.284, 19.912], [5.26, 9.671, 16.108], [8.208, 7.291, 17.914], [10.195, 7.662, 11.369], [1.333, 10.19, 16.877], [5.65, 10.046, 19.3], [7.248, 7.383, 13.488], [1.151, 3.61, 12.009], [0.073, 4.193, 13.832], [4.979, 2.209, 14.694], [8.67, 5.451, 14.128], [3.312, 3.129, 17.123], [2.439, 2.507, 14.594], [5.852, 2.543, 18.598], [8.021, 1.472, 15.031], [9.861, 2.679, 15.192], [6.793, 6.251, 15.55], [5.432, 7.873, 11.939], [9.766, 9.971, 17.908]]}, "run_times": ["melt and quench of 2 cells with the learned potential PET-MAD, 64 runs (164 atoms): 2,331 to 5,099 s each on 4 vCPUs (AMD EPYC, Intel Xeon).", "r²SCAN relaxation in VASP, 128 runs (164 atoms): 930 to 4,250 s each on 16 vCPUs (AMD EPYC, Intel Xeon).", "HSE06 single point in VASP, 4 runs (164 atoms): 1,273 to 1,551 s each on 16 vCPUs (AMD EPYC)."]}